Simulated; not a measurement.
{"formula": "NiAgAu4", "space_group": "P4/mmm", "property": "magnetic ground state among collinear orders", "method": {"name": "r²SCAN", "program": "dft", "known_error": "On metals of V to Ni other than oxides and halides in our tests, it told rightly whether a magnet has a net moment or is an antiferromagnet in 82 of 96, made strong magnets' net moments 14% too large on average, and gave moments to 13 of 22 that have no magnetic order. Its competing phases and elements may have used any of our builds. Put on one zero, their energies agreed within 0.13 meV per atom in nine of ten, but about one magnetic run in fifty ended in another state."}, "notes": ["The moments are spins alone, and a site's is that within a sphere whose radius is about 0.4 of its atom's shortest bond.", "The values with spin–orbit coupling rest on a further run, with no atom moved and the spins started along c. All the others leave it out.", "Plain r²SCAN's moments in the antiferromagnetic metals that we tested were about right where the measured ones are large, but 1 to 2 μB too high where those are about 2 μB or less. Plain r²SCAN also gives moments, small or large, to many metals that have no magnetic order."], "caution": "Some of these results are doubtful; see the notes after them.", "structure": {"cell": {"a": 2.877, "c": 11.848}, "sites": [["Ni", "1a", 0, 0, 0], ["Ag", "1d", 0.5, 0.5, 0.5], ["Au", "2g", 0, 0, 0.3239], ["Au", "2h", 0.5, 0.5, 0.1433]], "relaxed_in": "r²SCAN", "starting_structure": "a calculated one from the Alexandria database"}, "values": {"magnetic_order": "antiferromagnetic", "kind_of_order_is_decided_in_this_method": true, "net_moment_μB_per_formula_unit": 0.0, "site_moments_μB": {"Ni": [0.68, -0.68]}, "with_spin_orbit": {"sizes_of_spin_moments_μB": {"Ni": 0.62}}, "without_it_on_the_same_k_points": {"sizes_of_spin_moments_μB": {"Ni": 0.65}}, "list_of_orders": [{"order": "the ground state's order (spins opposed in half of the Ni–Ni pairs at 2.89 Å, all at 4.09 Å and none at 11.72 Å)", "energy_meV_per_magnetic_atom": -14.8}, {"order": "spins opposed in half of the Ni–Ni pairs at 2.89 Å, all at 4.09 Å and half at 11.72 Å", "energy_meV_per_magnetic_atom": -14.0}, {"order": "spins opposed in all of the Ni–Ni pairs at 2.89 Å, none at 4.09 Å and all at 11.72 Å (0.5 μB on Ni)", "energy_meV_per_magnetic_atom": -7.9}, {"order": "spins opposed in half of the Ni–Ni pairs at 2.89 Å, all at 4.09 Å and all at 11.72 Å", "energy_meV_per_magnetic_atom": -6.7}, {"order": "parallel spins (0.5 μB on Ni)", "energy_meV_per_magnetic_atom": 0}]}, "ground_state": {"method": "r²SCAN", "program": "dft", "energy_above_hull_meV_per_atom": 51}, "notes_on_the_results": {"notes": ["By their coarse meshes of k-points, the list's energies can be several meV off.", "Spins are opposed in half of the Ni–Ni pairs at 2.88 Å and in all at 4.07 Å. The spins form alternating (100) layers, 2.9 Å apart.", "This is the lowest state found from 11 collinear starts. The list's distances and energies, per Ni, are from rougher runs with fewer k-points, on the structure relaxed from parallel spins. With the two compared states relaxed and with the full k-points, this state lies 15.1 meV per Ni below the state without moments. The list leaves out further states, from −0.8 up.", "In its magnetic order, a distortion strains the crystal by up to 0.3%, which is averaged out in the structure that is given."]}}